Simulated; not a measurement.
{"formula": "Ag3Mg2SbO6", "space_group": "P3_112", "property": "dielectric response", "method": {"name": "r²SCAN perturbation theory, at 0 K", "program": "dft", "known_error": "In our tests against measurements, in r²SCAN, electronic permittivities under 5, in transition metals' compounds, were typically 10% off (4 crystals), and static ones under 20 were 4% off (85, mostly measured at room temperature)."}, "notes": ["In our tests on crystals that have gaps under 1.5 eV and no Pb or Bi, the electronic permittivity was up to 40% off.", "The indices and the reflectance, at normal incidence, hold well below the gap and above the vibrations, and the polarisability is by Clausius and Mossotti's relation. A single permittivity is a mean over directions, and the single index and the reflectance follow from the mean electronic permittivity. The principal indices are listed lowest first, and the birefringence is their spread.", "Tensors have x along a and y in the plane of a and b, and a Born tensor is that of the atom at its site's listed position, with a row for each direction of the field. An element's sites are numbered in the structure's order.", "The listed frequencies are harmonic, at Γ and transverse, with each degenerate set given once. Stability away from Γ wasn't calculated.", "The static permittivity is for a cell that keeps its shape, so it leaves out any part from a piezoelectric strain.", "The values leave out spin–orbit coupling.", "The remaining notes are on the crystal's structure and ground state.", "r²SCAN puts Cu's and Ag's filled d levels too high, so such a compound's gap is typically 0.8 to 1.5 eV too narrow, and can close."], "caution": "Some of these results are doubtful; see the notes after them.", "structure": {"cell": {"a": 5.356, "c": 18.71}, "sites": [["Ag", "3a", 0.107, 0.893, "1/3"], ["Ag", "3a", 0.4441, 0.5559, "1/3"], ["Ag", "3a", 0.7813, 0.2187, "1/3"], ["Mg", "3b", 0.4451, 0.5549, "5/6"], ["Mg", "3b", 0.7784, 0.2216, "5/6"], ["Sb", "3b", 0.1118, 0.8882, "5/6"], ["O", "6c", 0.0957, 0.2079, 0.5549], ["O", "6c", 0.1118, 0.5424, 0.1117], ["O", "6c", 0.4314, 0.2074, 0.8883]], "relaxed_in": "r²SCAN", "starting_structure": "a guess, made by putting other elements into another crystal's structure, and relaxing or resizing it with learned potentials"}, "values": {"static_permittivity": 8.39, "electronic_permittivity": 4.93, "ionic_permittivity": 3.46, "refractive_index": 2.22, "principal_refractive_indices": [2.186, 2.238, 2.238], "birefringence": 0.052, "reflectance_below_the_gap": 0.144, "electronic_polarisability_Å3_per_formula_unit": 21.0, "static_permittivity_tensor": [[8.87, 0, 0], [0, 8.87, 0], [0, 0, 7.43]], "electronic_permittivity_tensor": [[5.01, 0, 0], [0, 5.01, 0], [0, 0, 4.78]], "born_charges_e": [{"site": "Ag1", "mean": 1.09, "tensor": [[0.74, -0.04, -0.06], [-0.04, 0.69, -0.1], [-0.01, -0.02, 1.86]]}, {"site": "Ag2", "mean": 1.08, "tensor": [[0.65, 0.08, 0.11], [0.08, 0.74, 0.19], [0.02, 0.03, 1.85]]}, {"site": "Ag3", "mean": 1.09, "tensor": [[0.73, -0.04, -0.06], [-0.04, 0.68, -0.1], [-0.01, -0.02, 1.86]]}, {"site": "Mg1", "mean": 2.11, "tensor": [[2.23, 0, 0], [0, 2.23, 0], [0, -0.01, 1.87]]}, {"site": "Mg2", "mean": 2.11, "tensor": [[2.23, 0, 0], [0, 2.23, 0], [0, 0, 1.87]]}, {"site": "Sb", "mean": 4.63, "tensor": [[4.48, 0, 0], [0, 4.48, 0.01], [0, 0, 4.92]]}, {"site": "O1", "mean": -2.02, "tensor": [[-1.71, -0.22, -0.1], [-0.22, -1.98, -0.2], [-0.2, -0.34, -2.37]]}, {"site": "O2", "mean": -2.02, "tensor": [[-1.71, 0.23, -0.1], [0.23, -1.98, 0.17], [-0.2, 0.35, -2.37]]}, {"site": "O3", "mean": -2.02, "tensor": [[-1.72, -0.23, -0.12], [-0.23, -1.96, -0.19], [-0.19, -0.34, -2.37]]}], "infrared_active_frequencies_cm-1": [25, 26, 69, 69, 81, 81, 84, 88, 92, 92, 95, 136, 150, 151, 151, 190, 191, 218, 218, 275, 319, 332, 332, 332, 337, 344, 344, 348, 351, 386, 387, 391, 393, 395, 395, 415, 428, 436, 440, 486, 495, 500, 501, 502, 543, 543, 561, 574, 600, 628, 640, 644, 694, 717], "permittivity_that_each_adds": [0.0, 0.0, 0.0, 0.0, 0.0, 0.0, 0.0, 0.37, 0.0, 0.0, 0.0, 0.0, 0.0, 0.04, 0.0, 0.0, 0.0, 0.0, 0.0, 0.0, 0.0, 0.0, 0.02, 0.01, 0.0, 0.0, 0.0, 0.0, 0.0, 0.04, 0.06, 0.0, 0.28, 0.42, 0.0, 0.02, 0.41, 0.78, 0.0, 0.21, 0.0, 0.0, 0.02, 0.0, 0.0, 0.0, 0.01, 0.0, 0.66, 0.05, 0.05, 0.0, 0.0, 0.0], "other_optical_frequencies_cm-1": [26, 69, 84, 96, 149, 333, 342, 386, 387, 414, 421, 498, 533, 537, 620, 681], "highest_polar_longitudinal_frequency_cm-1": 727}, "ground_state": {"method": "r²SCAN", "program": "dft", "energy_above_hull_meV_per_atom": 0, "magnetic_order": "none"}, "notes_on_the_results": {"notes": ["The least direct gap is only 1.45 eV in r²SCAN, whose gaps are usually too narrow, so the electronic permittivity and the figures that grow with it may be too large. In our tests r²SCAN's ε∞ was 7% above measurement in GaAs, but 29% in Cu₂O, whose band edge has d states.", "Of the 3.46 that the ions add to the mean permittivity, 0.78 comes from the vibration at 436 cm⁻¹ (kinetic energy 77% O and 14% Sb), 0.66 from that at 600 cm⁻¹ (84% O) and 0.42 from that at 395 cm⁻¹ (51% Mg and 47% O). The lowest vibration that adds 0.1 or more is at 88 cm⁻¹ (47% Ag, 26% Sb, 16% O and 11% Mg), and adds 0.37. The polar vibrations' mean frequency, weighted by what each adds and taken over inverse squares, is 229 cm⁻¹.", "The lowest optical vibration's kinetic energy is 32% Sb, 31% Ag, 25% O and 13% Mg, and the highest one's 84% O."]}, "run_times": {"this_property": ["r²SCAN DFPT Γ-point phonons, permittivity and Born charges with their ground state (36 atoms, 75 k-points, further k-points of its own for the field's response): 11 min on 16 vCPUs (Intel Xeon)."]}}